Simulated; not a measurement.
{"formula": "Ba2Co(PO4)2", "space_group": "P2_1/c", "property": "electric field gradients and quadrupole couplings", "method": {"name": "r²SCAN+U (U = 2.3 eV on Co)", "program": "dft", "known_error": "In our tests on 74 crystals, none a known magnet or with a U, 83 quadrupole couplings lay typically 10% from the measured ones, but small ones can be far off, and in four salts with nearly degenerate d orbitals Fe's Mössbauer splittings were mostly 1.6 to 3 times too large."}, "notes": ["The gradients are for atoms at rest. Vzz is the tensor's principal value of largest size. A coupling is the size of eQVzz/h, for the isotope's tabulated quadrupole moment Q (Stone, IAEA, INDC(NDS)-0833, 2021). A site's number counts its element's sites in the structure's order.", "The gradients are those of the magnetic state, whose order, uneven filling of the orbitals or slight distortion can give a site a gradient or an asymmetry that the structure's symmetry forbids. Where it makes a site's atoms differ, the largest is given. An NQR line leaves out the hyperfine field of that order, which would split it.", "The remaining notes are on the crystal's structure and ground state.", "In our tests on oxides, the gap in r²SCAN with a U missed measured ones by 0.5 eV on average, and was about as often too wide as too narrow.", "r²SCAN+U can choose the wrong magnetic order, or give one to a crystal that really has none."], "caution": "Some of these results are doubtful; see the notes after them.", "structure": {"cell": {"a": 5.304, "b": 8.902, "c": 16.972, "beta": 107.28}, "sites": [["Ba", "4e", 0.0254, 0.1559, 0.2697], ["Ba", "4e", 0.1877, 0.7024, 0.9808], ["Co", "4e", 0.4062, 0.0139, 0.1354], ["P", "4e", 0.1861, 0.0918, 0.9229], ["P", "4e", 0.4187, 0.1106, 0.666], ["O", "4e", 0.1028, 0.6373, 0.6242], ["O", "4e", 0.2229, 0.0963, 0.0151], ["O", "4e", 0.2405, 0.5643, 0.391], ["O", "4e", 0.2452, 0.0307, 0.5879], ["O", "4e", 0.2896, 0.6133, 0.8332], ["O", "4e", 0.3122, 0.2275, 0.1688], ["O", "4e", 0.375, 0.202, 0.8987], ["O", "4e", 0.3913, 0.0266, 0.743]], "relaxed_in": "r²SCAN+U (U = 2.3 eV on Co)", "starting_structure": "a measured one from the Crystallography Open Database"}, "values": {"sites": {"Ba1": {"Vzz_1e21_V_per_m2": -6.21, "asymmetry": 0.82, "isotope": "137Ba", "quadrupole_coupling_size_MHz": 35.5, "highest_NQR_line_MHz": 19.6}, "Ba2": {"Vzz_1e21_V_per_m2": 12.1, "asymmetry": 0.35, "isotope": "137Ba", "quadrupole_coupling_size_MHz": 69.2, "highest_NQR_line_MHz": 35.3}, "Co": {"Vzz_1e21_V_per_m2": 6.69, "asymmetry": 0.95, "Vzz_axis": "at 57° to its shortest bond (to O)", "isotope": "59Co", "quadrupole_coupling_size_MHz": 68.0, "highest_NQR_line_MHz": 13.1}, "P1": {"Vzz_1e21_V_per_m2": -1.37, "asymmetry": 0.64}, "P2": {"Vzz_1e21_V_per_m2": -0.86, "asymmetry": 0.86}, "O1": {"Vzz_1e21_V_per_m2": 7.42, "asymmetry": 0.35, "isotope": "17O", "quadrupole_coupling_size_MHz": 4.59, "highest_NQR_line_MHz": 1.35}, "O2": {"Vzz_1e21_V_per_m2": 8.9, "asymmetry": 0.39, "isotope": "17O", "quadrupole_coupling_size_MHz": 5.51, "highest_NQR_line_MHz": 1.61}, "O3": {"Vzz_1e21_V_per_m2": 7.65, "asymmetry": 0.47, "isotope": "17O", "quadrupole_coupling_size_MHz": 4.73, "highest_NQR_line_MHz": 1.37}, "O4": {"Vzz_1e21_V_per_m2": 8.09, "asymmetry": 0.21, "isotope": "17O", "quadrupole_coupling_size_MHz": 5.01, "highest_NQR_line_MHz": 1.49}, "O5": {"Vzz_1e21_V_per_m2": 8.18, "asymmetry": 0.01, "isotope": "17O", "quadrupole_coupling_size_MHz": 5.06, "highest_NQR_line_MHz": 1.52}, "O6": {"Vzz_1e21_V_per_m2": 9.3, "asymmetry": 0.31, "isotope": "17O", "quadrupole_coupling_size_MHz": 5.76, "highest_NQR_line_MHz": 1.7}, "O7": {"Vzz_1e21_V_per_m2": 7.05, "asymmetry": 0.41, "isotope": "17O", "quadrupole_coupling_size_MHz": 4.37, "highest_NQR_line_MHz": 1.27}, "O8": {"Vzz_1e21_V_per_m2": 9.17, "asymmetry": 0.23, "isotope": "17O", "quadrupole_coupling_size_MHz": 5.67, "highest_NQR_line_MHz": 1.68}}}, "ground_state": {"method": "r²SCAN+U", "program": "dft", "energy_above_hull_meV_per_atom": 11, "magnetic_order": "antiferromagnetic"}, "notes_on_the_results": {"notes": ["By Löwdin's projections, Co's d orbitals hold 7.21 electrons, and dxy + dx²−y² − (dxz + dyz)/2 − dz² is +0.28, with z along the axis of Vzz. These counts move charge from anions to cations, so they compare only between sites with like neighbours, and to about 0.03 electron. A positive imbalance makes Vzz more positive, but uneven p orbitals, which aren't counted, often outweigh it.", "Where the asymmetry is near 1, Vzz's sign and axis say little.", "The remaining notes are on the crystal's structure and ground state.", "The electrons with a U may settle in several states, and this is the lowest that a search found in this cell."]}, "run_times": {"this_property": ["r²SCAN+U single point with electric field gradients (104 atoms, 32 k-points, spin-polarised): 5.7 min on 16 vCPUs (AMD EPYC).", "r²SCAN+U single point (104 atoms, 32 k-points, spin-polarised): 3.8 min on 32 vCPUs (AMD EPYC).", "Together these used 3.5 vCPU-hours."]}}